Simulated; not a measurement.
{"film": "amorphous In–Zn oxide (In:Zn = 1:3)", "defect": "none", "method": "Plane-wave PAW DFT in VASP 6.6.1, with the potentials In_d, Ga_d_GW, Zn, O and H, at 450 eV, in a periodic amorphous cell of about 72 metal atoms, made self-consistent at the one k-point (¼, ¼, ¼). Each run begins with a rough one in PBEsol, which in a charged cell gives a BRMIX warning, as it starts from neutral atoms. Every run is a single point at a structure that r²SCAN relaxed in our DFT code, in a cell that a learned potential had quenched. r²SCAN and LAK are meta-GGAs, and HSE06 is a screened hybrid. A quadrupole coupling, as NMR sees it, is C_Q = eQV_zz/h, where V_zz is the largest principal value in size of the electric field gradient at the nucleus, with the atoms at rest and no spin. η is that tensor's asymmetry, from 0 to 1, and near 1 the sign of C_Q means little. Q is 2.85783 for ²H, −25.58 for ¹⁷O, 772 for ¹¹⁵In, 107 for ⁷¹Ga and 122 for ⁶⁷Zn, in mb (Pyykkö, Mol. Phys. 116, 1328, 2018), the last good to 8%. The cores are frozen, so their polarisation is left out. Semicore r²SCAN frees the s and p shells under the metals' d shells, with their _sv_GW potentials at 520 eV. In, Ga and Zn count as bonded to O within 2.65, 2.35 and 2.5 Å, and to H within 2.45, 2.2 and 2.25, and H to O within 1.3.", "film's_making": "The film is modelled by 7 cubic, periodic and stoichiometric cells of 153 atoms, with no surface and no hydrogen of their own. A learned potential cooled each from a melt, at 30 K/ps from 1,900 to 700 K, at no pressure. Most compositions were cooled more slowly, but those like this one then tend to crystallise. 3 more of this film's cells were dropped for beginning to crystallise. r²SCAN relaxed the cells to zero pressure, though a cube keeps a shear stress of about 1 GPa, and aged them: it put a vacancy (neutral, and +2) or a proton at each O, or a hydride beside each metal atom, relaxed, undid that and relaxed again, and kept any form that was over 0.04 eV lower with no O–O or metal–metal bond. A wider search can still find lower ones. A sputtered or ALD film isn't made so, and its structure may differ.", "known_errors": "Against PySCF's r²SCAN with all electrons in 11 small molecules, the gradients at In, Ga and Zn were on average 10 to 12% too small with the usual potentials, and 2 to 4% with semicore ones, which free the next s and p shells. With either they were about 4% too small at O, and 3% too large at H. In four cells of amorphous InGaZnO₄, semicore potentials raised In's by 10%, Ga's by 9% and Zn's by 4%. No value here is corrected for that. In five defects' cells with the usual potentials, a cutoff of 600 eV or four k-points moved an element's in r²SCAN by under 1% on average. No larger cell was tried, and no second code has repeated a film.", "lab_check": "Against seven measured couplings of Zn, Ga and O in crystalline oxides and hydroxides, r²SCAN's median miss was 20%, which misses our bar of 15%, LAK's 20% and HSE06's 18%. r²SCAN's were 20 to 26% too small at three Ga, 43% at the one Zn, and up to 17% too large at three O. With semicore potentials, which we tried afterwards, its median miss was 18%. We found none at In or H, or in a film.", "series": "Quadrupole couplings: perfect cells of amorphous In–Zn oxide (In:Zn = 1:3)", "cell": {"name": "cell 4", "atoms": "In18 Zn54 O81", "side_Å": 12.36, "film's_density_g/cm³": 6.03}, "¹¹⁵In": {"columns": "the atom (and its neighbours), its shortest and longest bonds in Å, C_Q in MHz in r²SCAN, LAK, HSE06 and semicore r²SCAN, and η in r²SCAN", "rows": ["0 (6 O) 2.08 2.41 112 112 117 117 0.35", "1 (5 O) 2.06 2.16 252 249 266 281 0.83", "2 (6 O) 2.11 2.29 141 139 148 144 0.72", "3 (5 O) 2.11 2.16 216 213 229 245 0.71", "4 (5 O) 2.07 2.18 284 282 300 313 0.26", "5 (6 O) 2.16 2.34 126 125 133 131 0.43", "6 (6 O) 2.12 2.26 162 161 170 177 0.52", "7 (5 O) 2.09 2.15 131 129 138 147 0.52", "8 (5 O) 2.02 2.56 -250 -248 -265 -261 0.69", "9 (6 O) 2.14 2.31 -147 -144 -154 -155 0.02", "10 (6 O) 2.19 2.30 130 130 138 154 0.34", "11 (6 O) 2.14 2.36 -176 -175 -186 -189 0.86", "12 (5 O) 2.08 2.27 -78 -76 -81 -71 0.27", "13 (5 O) 2.12 2.24 -158 -156 -170 180 0.94", "14 (5 O) 2.03 2.35 285 283 300 289 0.51", "15 (6 O) 2.09 2.44 -197 -196 -208 211 0.95", "16 (5 O) 2.11 2.27 247 244 259 273 0.54", "17 (6 O) 2.12 2.35 135 134 142 141 0.97"], "mean_size_of_C_Q_MHz": {"all": {"r²SCAN": 179, "LAK": 178, "HSE06": 189, "semicore r²SCAN": 193}, "the 9 with 5 O": {"r²SCAN": 211, "LAK": 209, "HSE06": 223, "semicore r²SCAN": 229}, "the 9 with 6 O": {"r²SCAN": 147, "LAK": 146, "HSE06": 155, "semicore r²SCAN": 158}}}, "⁶⁷Zn": {"columns": "the atom (and its neighbours), its shortest and longest bonds in Å, C_Q in MHz in r²SCAN, LAK, HSE06 and semicore r²SCAN, and η in r²SCAN", "rows": ["18 (5 O) 2.06 2.14 14.3 14.8 14.6 15.0 0.19", "19 (4 O) 1.97 2.06 35.6 36.4 35.7 38.0 0.21", "20 (4 O) 1.98 2.01 26.1 26.7 26.4 27.4 0.35", "21 (4 O) 1.86 2.08 -27.9 -28.2 -29.4 -29.3 0.61", "22 (4 O) 1.95 2.05 18.7 19.1 19.0 19.6 0.80", "23 (4 O) 1.98 2.13 -18.1 -18.4 -18.9 -18.6 0.66", "24 (5 O) 2.00 2.15 13.3 13.6 13.3 14.1 0.48", "25 (4 O) 1.95 2.05 12.0 12.3 12.2 13.0 0.85", "26 (4 O) 1.96 2.00 -12.8 -13.0 -13.5 -12.7 0.62", "27 (5 O) 1.99 2.16 15.3 15.7 -15.7 16.2 0.98", "28 (4 O) 1.96 2.10 16.1 16.5 16.4 16.0 0.14", "29 (4 O) 1.96 2.13 23.1 23.7 23.7 24.4 0.28", "30 (4 O) 1.91 2.06 18.2 18.4 18.6 18.3 0.73", "31 (4 O) 1.96 2.03 21.3 21.7 21.5 22.6 0.42", "32 (4 O) 1.89 2.05 23.7 24.1 24.3 23.2 0.31", "33 (4 O) 1.99 2.03 -10.8 -11.1 -11.2 -12.5 0.34", "34 (4 O) 2.00 2.11 -17.7 -18.0 -18.3 -18.8 0.49", "35 (4 O) 1.89 2.03 -18.1 -18.4 -19.0 -17.9 0.87", "36 (4 O) 1.95 2.03 24.1 24.6 24.5 25.1 0.66", "37 (4 O) 1.91 2.19 -26.6 -26.9 -27.9 -28.0 0.81", "38 (4 O) 1.96 2.02 11.7 11.9 11.8 12.0 0.63", "39 (4 O) 1.93 2.04 19.2 19.6 19.7 19.2 0.77", "40 (5 O) 1.96 2.32 -23.0 -23.5 -23.5 -23.0 0.63", "41 (4 O) 1.94 2.02 14.2 14.3 14.6 15.1 0.86", "42 (5 O) 1.96 2.34 -14.0 -14.4 -14.6 -14.4 0.25", "43 (4 O) 1.94 2.07 -12.5 -12.7 -13.1 -13.0 0.90", "44 (4 O) 1.96 2.17 24.0 24.5 24.6 25.1 0.37", "45 (5 O) 2.01 2.28 -14.2 -14.4 -14.6 15.1 0.97", "46 (5 O) 1.91 2.40 -23.6 -24.0 -24.4 -24.6 0.52", "47 (4 O) 1.94 2.02 22.1 22.5 22.4 23.0 0.68", "48 (4 O) 1.93 1.98 17.1 17.4 17.5 17.4 0.74", "49 (4 O) 1.97 2.07 13.1 13.4 13.4 13.3 0.71", "50 (4 O) 1.90 2.12 24.1 24.4 24.7 24.3 0.82", "51 (4 O) 1.91 2.04 -15.2 -15.4 -15.4 -14.5 0.70", "52 (4 O) 1.87 2.28 40.9 41.5 41.4 41.8 0.43", "53 (4 O) 1.87 2.07 -22.1 -22.4 -23.0 -21.7 0.88", "54 (4 O) 1.92 2.03 -13.9 -14.2 -14.6 -15.4 0.57", "55 (4 O) 1.94 2.05 21.7 22.2 22.2 22.3 0.77", "56 (4 O) 1.85 2.06 -31.5 -31.8 -33.6 -32.9 0.28", "57 (4 O) 1.94 2.08 27.7 28.3 28.2 29.0 0.47", "58 (4 O) 1.93 2.05 -17.9 -18.2 -18.8 -19.0 0.83", "59 (4 O) 1.93 2.04 22.4 22.6 22.8 23.5 0.77", "60 (4 O) 1.94 2.02 16.2 16.6 16.6 -17.2 0.89", "61 (4 O) 1.99 2.10 20.1 20.6 20.3 21.3 0.40", "62 (4 O) 1.93 2.10 -21.1 -21.4 -22.3 -21.9 0.71", "63 (4 O) 1.94 2.08 19.8 20.2 20.3 19.8 0.45", "64 (4 O) 1.91 2.06 -16.4 -16.7 -17.3 -16.6 0.86", "65 (5 O) 1.97 2.19 21.0 21.3 21.1 22.1 0.27", "66 (4 O) 1.96 2.07 33.7 34.4 34.1 34.9 0.56", "67 (4 O) 1.96 2.03 9.2 9.3 9.3 9.7 0.61", "68 (4 O) 1.96 2.10 18.1 18.5 18.3 18.4 0.97", "69 (4 O) 1.97 2.09 21.0 21.4 21.3 22.4 0.66", "70 (4 O) 1.89 2.22 35.2 35.8 35.8 35.3 0.26", "71 (3 O) 1.88 1.99 48.0 49.1 48.9 50.0 0.46"], "mean_size_of_C_Q_MHz": {"all": {"r²SCAN": 20.7, "LAK": 21.1, "HSE06": 21.3, "semicore r²SCAN": 21.5}, "the 45 with 4 O": {"r²SCAN": 20.7, "LAK": 21.1, "HSE06": 21.3, "semicore r²SCAN": 21.4}, "the 8 with 5 O": {"r²SCAN": 17.3, "LAK": 17.7, "HSE06": 17.7, "semicore r²SCAN": 18.0}}}, "¹⁷O": {"columns": "the atom (and its neighbours), its shortest and longest bonds in Å, C_Q in MHz in r²SCAN, LAK, HSE06 and semicore r²SCAN, and η in r²SCAN", "rows": ["72 (InZn3) 1.97 2.08 -2.13 -2.00 -2.23 -2.14 0.88", "73 (InZn3) 1.96 2.34 3.06 2.90 3.23 3.04 0.60", "74 (Zn4) 1.91 2.14 4.00 3.68 4.20 3.98 0.09", "75 (InZn3) 1.88 2.19 2.91 2.78 3.00 2.91 0.33", "76 (In3Zn) 2.07 2.18 3.19 2.93 3.38 3.18 0.30", "77 (InZn3) 1.96 2.12 -2.92 -2.79 -3.07 -2.91 0.39", "78 (InZn3) 1.95 2.28 3.26 3.08 3.41 3.25 0.79", "79 (InZn3) 1.96 2.13 -3.65 -3.49 -3.80 -3.61 0.52", "80 (In2Zn2) 1.98 2.17 -1.14 -1.12 1.21 -1.13 0.89", "81 (InZn3) 1.98 2.27 2.02 1.92 2.09 2.02 0.68", "82 (In2Zn) 1.94 2.14 3.58 3.18 3.85 3.58 0.21", "83 (In2Zn2) 1.96 2.18 -2.91 -2.76 -3.07 -2.88 0.83", "84 (InZn3) 1.98 2.12 1.28 1.20 -1.42 1.27 0.92", "85 (In2Zn2) 1.94 2.15 -2.03 -1.94 2.07 -2.01 0.96", "86 (InZn3) 1.91 2.16 -3.01 -2.94 -3.08 -3.02 0.80", "87 (InZn3) 1.91 2.24 -2.17 -2.04 -2.23 -2.15 0.93", "88 (InZn3) 1.90 2.17 -1.41 -1.36 -1.40 -1.40 0.86", "89 (InZn3) 1.93 2.20 2.33 2.11 2.50 2.32 0.28", "90 (InZn3) 1.95 2.11 -1.75 -1.73 -1.73 -1.72 0.56", "91 (In2Zn2) 1.99 2.19 1.55 1.47 1.65 1.55 0.80", "92 (Zn3) 1.85 1.94 2.16 -1.98 2.26 2.16 0.97", "93 (InZn3) 1.91 2.11 -1.20 -1.15 -1.24 -1.19 0.31", "94 (In2Zn2) 1.95 2.22 -1.78 -1.72 -1.84 -1.77 0.92", "95 (InZn3) 1.89 2.15 -1.65 -1.57 -1.74 -1.65 0.63", "96 (InZn3) 1.99 2.19 4.27 4.07 4.42 4.25 0.58", "97 (InZn3) 1.94 2.15 -2.47 -2.29 -2.64 -2.46 0.26", "98 (InZn4) 1.99 2.44 2.74 2.65 2.71 2.69 0.31", "99 (InZn3) 1.97 2.24 2.42 2.28 2.54 2.41 0.29", "100 (InZn3) 1.97 2.22 -2.40 -2.31 -2.45 -2.38 0.20", "101 (In2Zn2) 1.93 2.31 2.08 1.96 2.18 2.07 0.52", "102 (InZn3) 1.91 2.16 2.89 2.71 3.02 2.88 0.52", "103 (In2Zn) 2.08 2.14 4.23 4.04 4.41 4.21 0.69", "104 (Zn4) 1.97 2.09 -2.18 -2.03 -2.26 -2.17 0.48", "105 (In2Zn2) 2.00 2.34 -1.56 -1.35 -1.76 -1.57 0.57", "106 (Zn3) 1.86 1.96 4.56 4.23 4.73 4.55 0.46", "107 (InZn3) 1.96 2.23 -1.71 -1.70 -1.67 -1.69 0.73", "108 (In2Zn2) 1.95 2.24 -1.59 -1.48 -1.65 -1.58 0.86", "109 (In2Zn2) 2.01 2.29 3.39 3.12 3.63 3.39 0.83", "110 (InZn3) 2.01 2.18 -1.74 -1.65 -1.76 -1.73 0.23", "111 (In3Zn) 2.06 2.25 3.44 3.34 3.61 3.41 0.79", "112 (In3Zn) 2.12 2.19 4.00 3.76 4.22 3.99 0.56", "113 (InZn3) 1.95 2.14 3.16 2.99 3.28 3.14 0.28", "114 (InZn3) 1.89 2.41 -1.36 -1.35 1.36 -1.34 0.92", "115 (Zn4) 1.87 2.40 -2.65 -2.51 -2.77 -2.64 0.91", "116 (InZn3) 1.93 2.12 -1.83 -1.70 -1.97 -1.83 0.73", "117 (InZn3) 1.96 2.07 2.41 2.21 2.54 2.40 0.76", "118 (InZn3) 2.02 2.17 -0.57 -0.59 -0.59 -0.56 0.74", "119 (Zn4) 1.95 2.10 1.49 1.40 1.55 1.48 0.82", "120 (In2Zn2) 1.99 2.30 1.89 1.86 1.93 1.88 0.41", "121 (In3Zn2) 2.04 2.56 1.05 1.00 1.13 1.07 0.73", "122 (In2Zn2) 2.01 2.15 -1.54 -1.45 -1.65 -1.53 0.54", "123 (InZn4) 2.00 2.35 2.66 2.50 2.82 2.65 0.22", "124 (In2Zn2) 1.98 2.29 3.01 2.71 3.25 2.99 0.39", "125 (InZn3) 2.00 2.12 1.36 1.36 1.39 1.34 0.91", "126 (In2Zn2) 1.97 2.24 -2.25 -2.21 -2.18 -2.22 0.48", "127 (InZn3) 1.98 2.14 -2.43 -2.28 -2.62 -2.41 0.85", "128 (InZn3) 1.91 2.16 1.39 1.31 1.45 1.39 0.21", "129 (Zn4) 1.89 1.96 -0.75 -0.68 -0.78 -0.75 0.76", "130 (Zn4) 1.96 2.00 -3.68 -3.53 -3.78 -3.66 0.15", "131 (Zn4) 1.94 2.32 -2.14 -2.09 -2.17 -2.13 0.50", "132 (In2Zn2) 1.94 2.21 -0.97 -0.87 -1.00 -0.95 0.89", "133 (InZn2) 1.87 2.08 3.68 3.37 3.91 3.68 0.57", "134 (InZn2) 1.89 2.12 -3.69 -3.46 -3.89 -3.68 0.51", "135 (InZn3) 2.02 2.17 3.31 3.20 3.45 3.29 0.42", "136 (Zn4) 1.91 2.05 2.70 2.56 2.81 2.69 0.90", "137 (InZn3) 1.96 2.13 2.74 2.63 2.81 2.73 0.27", "138 (Zn4) 1.94 2.22 2.69 2.46 2.82 2.69 0.46", "139 (Zn4) 1.94 2.28 3.48 3.26 3.61 3.47 0.84", "140 (InZn3) 1.94 2.09 1.71 -1.66 1.77 -1.69 1.00", "141 (In3Zn) 2.04 2.26 2.50 2.36 2.59 2.48 0.62", "142 (In3Zn) 2.16 2.28 -2.41 -2.20 -2.64 -2.40 0.11", "143 (Zn4) 1.96 2.18 2.95 2.77 3.08 2.92 0.82", "144 (Zn4) 1.90 2.05 1.67 1.63 1.72 1.66 0.14", "145 (InZn4) 1.95 2.27 1.28 1.18 1.37 1.27 0.86", "146 (In3Zn) 1.99 2.36 -2.06 -1.98 -2.08 -2.05 0.93", "147 (In3Zn) 2.15 2.17 1.80 1.71 1.86 1.78 0.61", "148 (Zn4) 1.93 2.04 1.47 1.43 1.48 1.47 0.90", "149 (InZn3) 1.95 2.15 1.97 1.81 2.08 1.96 0.92", "150 (In2Zn2) 2.02 2.30 2.13 2.01 2.29 2.12 0.67", "151 (Zn4) 2.01 2.10 2.29 2.12 2.35 2.26 0.91", "152 (In2Zn2) 1.95 2.16 3.14 2.95 3.29 3.13 0.81"], "mean_size_of_C_Q_MHz": {"all": {"r²SCAN": 2.38, "LAK": 2.25, "HSE06": 2.49, "semicore r²SCAN": 2.37}, "the 6 with 3 metals": {"r²SCAN": 3.65, "LAK": 3.38, "HSE06": 3.84, "semicore r²SCAN": 3.64}, "the 71 with 4 metals": {"r²SCAN": 2.3, "LAK": 2.18, "HSE06": 2.4, "semicore r²SCAN": 2.29}, "the 4 with 5 metals": {"r²SCAN": 1.93, "LAK": 1.83, "HSE06": 2.01, "semicore r²SCAN": 1.92}}}, "run_times": ["r²SCAN ground state, with core levels and field gradients, in VASP (153 atoms): 417 s on 16 vCPUs (AMD EPYC).", "LAK ground state, with core levels and field gradients, in VASP (153 atoms): 448 s on 16 vCPUs (AMD EPYC).", "HSE06 ground state, with core levels and field gradients, in VASP (153 atoms): 2,414 s on 16 vCPUs (AMD EPYC).", "semicore r²SCAN ground state, with core levels and field gradients, in VASP (153 atoms): 1,782 s on 16 vCPUs (AMD EPYC)."]}